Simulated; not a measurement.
{"material": "amorphous Si₂Ta₂O₉ on Si", "family": "amorphous insulators on silicon, germanium and other cubic channels", "design": {"channel": "Si", "host": "Ta", "guest": "Si", "share": 0.5, "nitrogen": 0}, "what": "one cell of amorphous Si₂Ta₂O₉", "formula": "Ta16O72Si16", "method": "Quenched from the melt with the learned potential PET-MAD, which also gave the vibrations, and relaxed with its cell in r²SCAN (our DFT code). The gap with vibrations is from one snapshot, so its difference from the gap at rest is noisy. A gap is at Γ. It passes over one filled level for every 20 anions, and up to as many empty ones that are spread over fewer than ten atoms. The optical permittivity is from r²SCAN in VASP.", "check_against_measurements": {"summary": "This method failed its check, against internal photoemission from one group on 12 channels and photoemission from seven groups on silicon. Between channels, a change in the insulator's conduction edge over the channel's valence edge was 0.68 eV off (root mean square), where 0.5 was allowed and predicting no change gives 0.70. A change of insulator was 0.69 eV off for electrons, against 0.64, and 0.87 for holes, against 0.92. Without silica, both were about twice as far off as predicting no change. Against internal photoemission, the conduction edges of insulators other than silica lay 0.5 eV too low on silicon, on average, and 0.5 eV too high on germanium. Barriers for holes were 0.7 eV too high on average, and Al₂O₃'s and HfO₂'s on silicon 0.9 to 2.3 eV too high. Nine of the alloy channels weren't compared, SiGe among them. The channel's gap, which the barrier for electrons subtracts, is unchecked, as are the density, the permittivity and the bonds.", "properties": {}}, "caveats": ["By our own rule, a cell is partly crystallised if its cations' strongest Bragg peak is over half a perfect crystal's. Glassy ones have 0.15 to 0.4 of it, and some lie between.", "The hybrid's gaps of these glasses can miss those of real films by about 2 eV either way. Silica's is 9.9 eV against a measured 8.9 (Afanas'ev and Stesmans, 2000)."], "quench_ps": 13.8, "partly_crystallised": false, "density_g_cm3": 4.81, "optical_permittivity_zz": 3.076, "gap_ev": {"r2scan": 4.114, "hse06": 5.258, "dielectric_dependent_pbe0": 6.761, "dielectric_dependent_pbe0_with_vibrations": 6.472}, "cations": {"Si": {"anions_around": 4.0, "median_bond_angstrom": 1.621}, "Ta": {"anions_around": 5.375, "median_bond_angstrom": 1.926}}, "largest_force_left_ev_angstrom": 0.062, "structure_from_learned_potential": {"lattice_angstrom": [[11.608, 0.0, 0.0], [0.0, 11.608, 0.0], [0.0, 0.0, 11.608]], "sites_fractional": [["O", 0.0131, 0.2151, 0.76], ["O", 0.3329, 0.1428, 0.2677], ["O", 0.5124, 0.7695, 0.298], ["O", 0.3377, 0.1685, 0.675], ["O", 0.6855, 0.6278, 0.2581], ["O", 0.3275, 0.6883, 0.1014], ["O", 0.6862, 0.3888, 0.1228], ["O", 0.6014, 0.5767, 0.781], ["Ta", 0.3624, 0.0702, 0.5461], ["O", 0.3969, 0.6013, 0.8876], ["Ta", 0.2073, 0.23, 0.3272], ["O", 0.9305, 0.7697, 0.9482], ["O", 0.0665, 0.1565, 0.3631], ["Ta", 0.4926, 0.1245, 0.3003], ["Ta", 0.22, 0.787, 0.5477], ["O", 0.1868, 0.2979, 0.9429], ["Si", 0.8414, 0.8493, 0.8677], ["O", 0.3128, 0.5701, 0.2929], ["O", 0.1981, 0.7947, 0.8882], ["O", 0.2594, 0.9474, 0.5569], ["Si", 0.9901, 0.1156, 0.4734], ["Si", 0.9866, 0.9098, 0.6472], ["Ta", 0.0277, 0.6869, 0.0452], ["O", 0.6888, 0.2507, 0.5346], ["O", 0.2148, 0.3864, 0.3752], ["O", 0.8942, 0.6884, 0.3591], ["Si", 0.2663, 0.8108, 0.1356], ["O", 0.0225, 0.03, 0.5811], ["O", 0.2849, 0.4647, 0.082], ["O", 0.5393, 0.7855, 0.7505], ["Si", 0.2101, 0.5262, 0.3753], ["O", 0.9017, 0.4674, 0.3685], ["O", 0.8875, 0.8565, 0.5562], ["O", 0.4395, 0.9728, 0.3952], ["O", 0.8684, 0.3733, 0.6798], ["O", 0.1527, 0.0255, 0.9012], ["Si", 0.4069, 0.8411, 0.3561], ["O", 0.4932, 0.0111, 0.6406], ["O", 0.421, 0.4174, 0.7833], ["Si", 0.3472, 0.5627, 0.1581], ["O", 0.5077, 0.3962, 0.5541], ["O", 0.7695, 0.9971, 0.1935], ["O", 0.4835, 0.5266, 0.164], ["Ta", 0.8937, 0.4606, 0.5404], ["Ta", 0.8114, 0.737, 0.4932], ["Si", 0.9567, 0.578, 0.3001], ["Si", 0.2483, 0.9245, 0.9111], ["O", 0.2913, 0.9126, 0.0447], ["O", 0.543, 0.9334, 0.9558], ["O", 0.2547, 0.1713, 0.4706], ["Ta", 0.2508, 0.6484, 0.8285], ["O", 0.1974, 0.2775, 0.1648], ["Ta", 0.5548, 0.2879, 0.0502], ["Ta", 0.5146, 0.937, 0.7953], ["O", 0.6287, 0.1515, 0.0187], ["O", 0.9777, 0.1705, 0.0037], ["O", 0.6614, 0.1434, 0.3306], ["O", 0.0921, 0.825, 0.6619], ["O", 0.5385, 0.0142, 0.1881], ["O", 0.5581, 0.4268, 0.9496], ["O", 0.7271, 0.472, 0.53], ["O", 0.8059, 0.1473, 0.6966], ["Ta", 0.6598, 0.9769, 0.0685], ["Si", 0.6344, 0.3722, 0.5021], ["O", 0.8916, 0.0492, 0.4012], ["O", 0.6554, 0.0147, 0.7734], ["O", 0.5156, 0.2665, 0.2059], ["O", 0.9462, 0.5976, 0.1581], ["O", 0.0936, 0.5695, 0.3159], ["Si", 0.1816, 0.4783, 0.6114], ["O", 0.1175, 0.599, 0.9545], ["O", 0.3052, 0.8511, 0.2602], ["O", 0.3665, 0.7691, 0.4656], ["O", 0.9468, 0.2327, 0.5373], ["O", 0.756, 0.7531, 0.8089], ["O", 0.3927, 0.2729, 0.0205], ["O", 0.5519, 0.2261, 0.7112], ["Ta", 0.6532, 0.1155, 0.6375], ["O", 0.6867, 0.7072, 0.5979], ["O", 0.4763, 0.1687, 0.4637], ["Si", 0.6437, 0.7643, 0.2559], ["O", 0.2713, 0.3757, 0.613], ["Ta", 0.4185, 0.313, 0.6631], ["O", 0.9159, 0.9173, 0.7692], ["O", 0.6861, 0.0093, 0.5145], ["O", 0.2966, 0.7125, 0.6949], ["O", 0.3516, 0.954, 0.8239], ["O", 0.6142, 0.3977, 0.3639], ["Ta", 0.6212, 0.4809, 0.2308], ["Si", 0.6491, 0.7006, 0.7342], ["Ta", 0.7452, 0.0134, 0.3567], ["Si", 0.5006, 0.5084, 0.8534], ["O", 0.6579, 0.8161, 0.1302], ["Si", 0.2663, 0.3265, 0.0549], ["O", 0.2241, 0.5726, 0.5096], ["O", 0.1222, 0.7763, 0.4341], ["O", 0.719, 0.829, 0.3628], ["O", 0.1259, 0.7814, 0.1298], ["O", 0.0561, 0.4438, 0.5641], ["Si", 0.9056, 0.2392, 0.6747], ["O", 0.8958, 0.617, 0.5723], ["Ta", 0.0844, 0.1758, 0.9011], ["O", 0.171, 0.5349, 0.739], ["O", 0.779, 0.9336, 0.9581]]}, "structure_after_r2scan": {"lattice_angstrom": [[12.334, 0.162, 0.262], [0.162, 10.99, 0.107], [0.262, 0.107, 11.462]], "sites_fractional": [["O", 0.0255, 0.2197, 0.7578], ["O", 0.3327, 0.1766, 0.2789], ["O", 0.5015, 0.7806, 0.3272], ["O", 0.3523, 0.2085, 0.6755], ["O", 0.649, 0.6071, 0.2807], ["O", 0.3312, 0.6947, 0.0981], ["O", 0.653, 0.4048, 0.0839], ["O", 0.6115, 0.5697, 0.8165], ["Ta", 0.3468, 0.084, 0.5696], ["O", 0.3917, 0.5814, 0.8799], ["Ta", 0.1925, 0.2342, 0.3345], ["O", 0.9387, 0.7767, 0.9512], ["O", 0.0634, 0.1425, 0.3628], ["Ta", 0.4773, 0.1288, 0.3085], ["Ta", 0.1976, 0.8129, 0.5573], ["O", 0.2046, 0.3023, 0.9428], ["Si", 0.8383, 0.84, 0.8779], ["O", 0.3003, 0.5878, 0.2969], ["O", 0.1864, 0.7868, 0.9105], ["O", 0.2401, 0.9678, 0.6112], ["Si", 0.9738, 0.1067, 0.4629], ["Si", 0.9557, 0.8835, 0.6352], ["Ta", 0.0514, 0.6957, 0.0307], ["O", 0.7325, 0.2624, 0.5341], ["O", 0.1876, 0.4034, 0.3637], ["O", 0.8726, 0.6638, 0.335], ["Si", 0.2619, 0.8153, 0.1451], ["O", 0.9894, 0.0123, 0.5717], ["O", 0.2808, 0.4624, 0.097], ["O", 0.5618, 0.7855, 0.7522], ["Si", 0.1937, 0.551, 0.3721], ["O", 0.9548, 0.4433, 0.3558], ["O", 0.8711, 0.8272, 0.5424], ["O", 0.4128, 0.9894, 0.4087], ["O", 0.8838, 0.3854, 0.6794], ["O", 0.1614, 0.0296, 0.8864], ["Si", 0.3899, 0.8478, 0.3707], ["O", 0.4648, 0.9946, 0.6445], ["O", 0.4603, 0.4603, 0.7033], ["Si", 0.3467, 0.5636, 0.1641], ["O", 0.5623, 0.4124, 0.4857], ["O", 0.7399, 0.9977, 0.2073], ["O", 0.4705, 0.5191, 0.1748], ["Ta", 0.9404, 0.4401, 0.5284], ["Ta", 0.8077, 0.687, 0.4904], ["Si", 0.9697, 0.5742, 0.2852], ["Si", 0.2446, 0.92, 0.9194], ["O", 0.2744, 0.929, 0.0551], ["O", 0.5405, 0.9236, 0.9621], ["O", 0.2368, 0.1732, 0.4793], ["Ta", 0.2506, 0.6303, 0.832], ["O", 0.1815, 0.2631, 0.1655], ["Ta", 0.537, 0.2833, 0.0443], ["Ta", 0.5064, 0.9363, 0.7946], ["O", 0.6196, 0.1466, 0.0173], ["O", 0.9996, 0.1801, 0.0083], ["O", 0.6252, 0.1154, 0.3668], ["O", 0.0605, 0.7985, 0.6577], ["O", 0.5205, 0.0266, 0.188], ["O", 0.5207, 0.3819, 0.9094], ["O", 0.775, 0.4929, 0.4937], ["O", 0.8196, 0.1579, 0.7252], ["Ta", 0.6433, 0.965, 0.0701], ["Si", 0.6921, 0.3822, 0.4661], ["O", 0.8708, 0.0678, 0.3912], ["O", 0.6265, 0.0405, 0.7818], ["O", 0.5252, 0.2875, 0.2225], ["O", 0.9769, 0.5924, 0.142], ["O", 0.0878, 0.6158, 0.3221], ["Si", 0.2028, 0.4754, 0.5998], ["O", 0.1213, 0.5801, 0.9413], ["O", 0.3063, 0.8569, 0.2658], ["O", 0.3415, 0.7789, 0.483], ["O", 0.9502, 0.2327, 0.5399], ["O", 0.7603, 0.7335, 0.8354], ["O", 0.3847, 0.2545, 0.0517], ["O", 0.564, 0.2438, 0.6729], ["Ta", 0.6851, 0.1346, 0.6519], ["O", 0.7069, 0.6759, 0.6219], ["O", 0.4487, 0.2028, 0.4726], ["Si", 0.6232, 0.7524, 0.2794], ["O", 0.3118, 0.4069, 0.5537], ["Ta", 0.4518, 0.3323, 0.5939], ["O", 0.8898, 0.9055, 0.7602], ["O", 0.7026, 0.0087, 0.5475], ["O", 0.275, 0.7218, 0.7052], ["O", 0.3547, 0.9272, 0.8412], ["O", 0.7077, 0.3676, 0.3248], ["Ta", 0.6065, 0.4485, 0.2298], ["Si", 0.6639, 0.6894, 0.7566], ["Ta", 0.7358, 0.0004, 0.3699], ["Si", 0.4974, 0.5006, 0.8279], ["O", 0.6388, 0.8075, 0.1492], ["Si", 0.2628, 0.3191, 0.0662], ["O", 0.1972, 0.5969, 0.5094], ["O", 0.1299, 0.8516, 0.4309], ["O", 0.7041, 0.8146, 0.3774], ["O", 0.1334, 0.7768, 0.1401], ["O", 0.086, 0.417, 0.5733], ["Si", 0.9185, 0.2423, 0.6852], ["O", 0.9355, 0.6064, 0.5517], ["Ta", 0.0987, 0.1882, 0.899], ["O", 0.2024, 0.5025, 0.7373], ["O", 0.7681, 0.9283, 0.9655]]}, "run_times": ["r²SCAN and HSE06 on the channel's crystal in our DFT code (8 atoms): 26 s on 16 vCPUs (Intel Xeon).", "melt, quench and vibrations of the glass with PET-MAD, 6 runs (104 atoms): 1,718 to 2,191 s each on 4 vCPUs (AMD EPYC).", "r²SCAN relaxation of the glass in our DFT code, 6 runs (104 atoms): 182 to 539 s each on 16 vCPUs (AMD EPYC, Intel Xeon).", "levels of the glass in our DFT code, once with HSE06 and twice with dielectric-dependent PBE0, 6 runs (104 atoms): 229 to 577 s each on 16 vCPUs (AMD EPYC, Intel Xeon).", "melt and quench of the insulator on the channel with PET-MAD, 10 runs (221 atoms): 618 to 1,160 s each on 16 vCPUs (AMD EPYC, Intel Xeon).", "r²SCAN relaxation of the stack in our DFT code, 10 runs (221 atoms): 90 to 298 s each on 16 vCPUs (AMD EPYC, Intel Xeon)."]}